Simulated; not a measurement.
{"material": "amorphous SiO₂/largely crystalline HfO₂ with an oxide layer of 50% Lu and 50% Nb", "family": "dipole layers between amorphous silica and largely crystalline hafnia", "design": {"dopant": "Nb", "codopant": "Lu", "share": 50}, "added_cations_1e14_per_cm2": {"Lu": 3.63, "Nb": 3.63}, "method": "Learned potentials made this structure. NEP89 quenched the two films, and PET-MAD relaxed them, and then, with every mass set to 25 u, melted the middle of the stack at 5000 K, held it at 3200 K for 4.5 ps, cooled it to 1400 K in 9 ps and then to 100 K, and relaxed it. r²SCAN at 500 eV (PAW, Γ point, dipole correction) then relaxed it for up to 12 steps, towards 0.12 eV/Å. Atoms tagged 0 stayed where the potentials put them, and those tagged 2 moved as one body. The undoped stacks' and crystalline oxides' values were calculated beforehand in the DFT code, with the same PAW files. A threshold shift is the vacuum step of a blank, which is the same stack with a layer of HfO₂, less this stack's.", "check_against_measurements": "This method missed its check: for six elements, differences between mean shifts were 0.32 V off, where 0.25 was allowed and predicting no change gives 0.44. That supports a large change's direction, and not its size. The other quantities are unchecked. No measured shift was compared for Lu. No measured shift was compared for Nb.", "limits": "There is no silicon channel, gate metal or fixed charge, and the layer was put at the interface by hand. The potentials have no explicit long-range electrostatics. PET-MAD's energies favour large dipoles more than r²SCAN's do, so it probably exaggerates differences between layers. The slab's free faces can set its gap. The melt's height is fixed by an assumed volume for each oxide, which the added thickness mostly repeats.", "note": "This is one small glass. Its step scatters from glass to glass by 0.6 to 1.2 V, depending on the layer, so only the mean of many is a prediction. A state's shares are as the DFT code divides it among the atoms, and another division would give other shares.", "zero_of_the_shifts": "The blank only adds HfO₂ to HfO₂, which should shift nothing, yet its vacuum step lies 0.26 ± 0.05 V from that of the stack with no layer, for an unknown cause. So the zero of these shifts is unsure by about that much, and those from the blank were mostly more negative than the measured ones.", "threshold_shift_of_all_cells_V": {"mean": 0.104, "standard_error": 0.074, "cells": 128, "mean_from_the_stack_with_no_layer": 0.369}, "r2SCAN": {"vacuum_step_hafnia_less_silica_eV": -2.748, "slab_gap_eV": 1.942, "highest_filled_state_shares": {"O": 0.89, "Si": 0.04, "Hf": 0.0, "Nb": 0.0, "Lu": 0.07}, "lowest_empty_state_shares": {"O": 0.31, "Si": 0.0, "Hf": 0.08, "Nb": 0.6, "Lu": 0.0}, "threshold_shift_V": 1.122, "largest_force_left_eV_per_angstrom": 0.05, "dopants": {"Lu": {"effective_coordination_number": 5.04, "oxygen_bond_angstrom": 2.175, "share_of_its_oxygens_on_Si": 0.68, "share_of_its_oxygens_on_Hf": 0.32}, "Nb": {"effective_coordination_number": 4.12, "oxygen_bond_angstrom": 1.878, "share_of_its_oxygens_on_Si": 0.22, "share_of_its_oxygens_on_Hf": 0.61}}, "Si_O_Si_bridges": 39, "oxygens_on_one_Si": 18, "O_O_bonds": 0}, "structure_from_the_learned_potentials": {"cell_angstrom": [10.5, 10.5, 30.0], "elements": "O Si O O O O O O O O O O O Si Si Si O O Si Si O O O O Si Si O Si Si O Si O Si O O O O Si O Si Si O O O Si O O O O O Si O O O O O O O Si O Si O Si O O Si Si Si Si O O O O Hf O O O Hf O O O Hf O O Hf O O Hf Hf O O Hf O O O O Hf O O O O Hf Hf O Hf O Hf Hf O Hf O O O Hf O O Hf O O Hf O O O Hf Hf O Hf O O O O Hf Hf O O Hf O O O O O Hf O O O O O Nb O O O Lu O Lu O Nb Lu O Lu Nb O O Nb O O O O O", "tags": "100110001110111100110010000011100110110001111101011010011110000111001100121121222111221122211111122121222221211212221121221121112212211221112221111111111111111111111111", "positions_angstrom": [[6.827, 5.567, 16.019], [8.002, 7.991, 6.31], [7.133, 3.147, 7.681], [7.845, 6.671, 9.748], [1.253, 4.528, 10.385], [8.863, 3.274, 5.774], [6.727, 7.056, 5.924], [1.797, 2.548, 8.76], [2.259, 8.208, 12.929], [6.607, 4.046, 12.841], [3.503, 9.359, 10.854], [3.029, 1.208, 6.846], [3.666, 9.005, 17.05], [2.124, 0.583, 14.39], [8.928, 6.78, 14.035], [5.762, 6.482, 16.772], [7.755, 9.486, 5.649], [6.931, 1.698, 5.425], [7.518, 5.132, 11.991], [2.393, 9.547, 12.005], [6.109, 5.636, 8.057], [7.339, 0.576, 7.785], [0.18, 2.132, 10.902], [2.779, 5.827, 8.662], [5.842, 5.8, 6.47], [6.678, 1.872, 8.552], [9.803, 2.257, 8.229], [6.895, 0.259, 6.226], [4.774, 9.187, 9.826], [9.298, 2.882, 13.605], [1.148, 7.109, 12.457], [10.271, 7.116, 8.442], [10.006, 3.238, 6.911], [1.204, 3.516, 14.281], [6.585, 0.876, 12.575], [5.298, 10.439, 6.228], [6.213, 5.397, 10.887], [7.095, 0.558, 11.112], [10.113, 4.796, 7.357], [2.876, 5.554, 7.062], [8.895, 7.682, 9.1], [7.067, 1.869, 10.106], [8.905, 4.663, 11.457], [6.106, 9.955, 10.376], [10.066, 10.068, 10.609], [1.65, 6.905, 16.145], [8.03, 8.326, 7.895], [3.576, 5.648, 11.097], [1.516, 6.285, 6.477], [2.857, 1.592, 15.369], [10.474, 2.592, 14.662], [4.183, 9.732, 8.394], [8.706, 0.199, 11.292], [0.881, 2.665, 6.262], [4.234, 6.1, 6.339], [9.438, 8.625, 10.254], [2.844, 0.264, 12.999], [0.781, 9.84, 11.711], [2.216, 5.743, 10.193], [3.01, 3.944, 6.869], [10.464, 6.344, 7.018], [6.355, 4.455, 5.654], [4.367, 0.51, 7.432], [10.171, 7.603, 13.206], [0.272, 0.213, 9.308], [6.275, 6.364, 9.513], [2.219, 2.569, 7.18], [7.271, 3.165, 6.069], [0.423, 1.871, 9.361], [5.267, 7.63, 9.646], [9.401, 7.14, 6.012], [5.075, 1.674, 8.334], [7.414, 9.909, 21.058], [9.114, 10.091, 24.148], [3.268, 9.855, 20.458], [5.559, 0.723, 19.366], [5.614, 8.627, 22.754], [8.388, 1.504, 16.929], [2.114, 0.85, 22.568], [2.115, 3.376, 22.756], [7.365, 0.884, 24.523], [5.351, 9.884, 20.806], [1.338, 5.684, 13.12], [8.762, 6.384, 17.899], [7.363, 7.509, 23.044], [3.863, 6.135, 24.515], [9.036, 8.623, 19.192], [3.779, 5.077, 18.199], [2.115, 10.092, 24.149], [3.865, 8.943, 24.575], [9.112, 0.845, 22.564], [5.394, 2.746, 20.085], [7.296, 2.648, 20.862], [4.971, 0.963, 16.763], [8.447, 3.316, 18.223], [7.416, 6.979, 20.866], [8.443, 4.624, 16.569], [3.865, 0.885, 24.519], [2.115, 8.625, 22.757], [9.783, 4.783, 20.034], [5.615, 6.101, 22.562], [2.135, 8.011, 20.211], [3.864, 2.26, 23.048], [9.114, 3.37, 22.759], [5.614, 4.844, 24.144], [7.361, 3.695, 24.574], [3.863, 7.511, 23.046], [9.15, 2.974, 20.094], [7.363, 8.943, 24.571], [5.479, 9.747, 17.679], [3.74, 2.079, 20.933], [0.366, 3.692, 24.574], [2.69, 6.398, 19.119], [5.615, 10.094, 24.148], [9.116, 8.622, 22.756], [0.362, 6.133, 24.524], [9.217, 6.606, 20.043], [4.015, 7.568, 21.032], [9.118, 6.094, 22.563], [1.992, 0.943, 20.437], [2.109, 6.099, 22.565], [3.865, 3.694, 24.574], [2.416, 1.328, 18.424], [8.475, 8.311, 17.102], [0.364, 7.505, 23.049], [9.09, 1.002, 19.137], [5.551, 6.532, 20.347], [8.544, 0.65, 15.126], [0.365, 8.942, 24.575], [7.364, 6.136, 24.515], [5.648, 8.549, 19.365], [2.114, 4.843, 24.147], [7.363, 2.257, 23.049], [0.356, 7.362, 20.896], [7.499, 10.136, 17.401], [0.365, 2.257, 23.048], [5.614, 3.377, 22.753], [7.332, 2.9, 15.985], [4.764, 4.684, 20.212], [0.411, 2.236, 20.858], [5.617, 0.851, 22.567], [9.114, 4.842, 24.148], [0.362, 0.882, 24.519], [1.402, 8.752, 18.547], [1.365, 7.051, 10.839], [3.954, 2.919, 11.996], [7.748, 6.435, 12.981], [3.483, 2.055, 17.113], [0.556, 1.084, 14.22], [4.752, 3.156, 18.215], [1.716, 9.678, 15.107], [0.246, 3.876, 12.029], [9.989, 2.732, 16.219], [2.35, 5.161, 14.98], [10.212, 9.132, 16.556], [4.61, 4.488, 12.226], [9.928, 9.654, 14.487], [4.098, 5.005, 13.907], [7.34, 2.254, 13.879], [1.85, 8.579, 16.749], [6.297, 8.017, 16.735], [4.224, 6.088, 16.469], [9.132, 10.095, 20.362], [8.478, 8.02, 15.013], [0.515, 10.027, 20.74], [9.373, 5.538, 14.995], [5.727, 6.013, 18.364], [2.726, 3.887, 16.903]]}, "structure_after_r2SCAN": {"cell_angstrom": [10.5, 10.5, 30.0], "elements": "O Si O O O O O O O O O O O Si Si Si O O Si Si O O O O Si Si O Si Si O Si O Si O O O O Si O Si Si O O O Si O O O O O Si O O O O O O O Si O Si O Si O O Si Si Si Si O O O O Hf O O O Hf O O O Hf O O Hf O O Hf Hf O O Hf O O O O Hf O O O O Hf Hf O Hf O Hf Hf O Hf O O O Hf O O Hf O O Hf O O O Hf Hf O Hf O O O O Hf Hf O O Hf O O O O O Hf O O O O O Nb O O O Lu O Lu O Nb Lu O Lu Nb O O Nb O O O O O", "tags": "100110001110111100110010000011100110110001111101011010011110000111001100121121222111221122211111122121222221211212221121221121112212211221112221111111111111111111111111", "positions_angstrom": [[6.708, 5.476, 15.905], [8.002, 7.991, 6.31], [7.133, 3.147, 7.681], [7.815, 6.704, 9.774], [1.087, 4.585, 10.286], [8.863, 3.274, 5.774], [6.727, 7.056, 5.924], [1.797, 2.548, 8.76], [2.222, 8.163, 12.902], [6.517, 3.963, 12.733], [3.507, 9.326, 10.854], [3.029, 1.208, 6.846], [3.476, 8.909, 16.922], [1.954, 0.535, 14.295], [8.838, 6.717, 13.942], [5.61, 6.366, 16.637], [7.755, 9.486, 5.649], [6.931, 1.698, 5.425], [7.422, 5.047, 11.884], [2.37, 9.502, 11.97], [6.109, 5.636, 8.057], [7.339, 0.576, 7.785], [0.2, 2.077, 10.895], [2.779, 5.827, 8.662], [5.842, 5.8, 6.47], [6.678, 1.872, 8.552], [9.803, 2.257, 8.229], [6.895, 0.259, 6.226], [4.766, 9.17, 9.808], [9.113, 2.866, 13.54], [1.089, 7.097, 12.402], [10.271, 7.116, 8.442], [10.006, 3.238, 6.911], [1.033, 3.463, 14.173], [6.519, 0.762, 12.54], [5.298, 10.439, 6.228], [6.13, 5.359, 10.815], [7.077, 0.511, 11.079], [10.113, 4.796, 7.357], [2.876, 5.554, 7.062], [8.895, 7.682, 9.1], [7.066, 1.844, 10.11], [8.778, 4.554, 11.305], [6.121, 9.906, 10.327], [10.052, 10.071, 10.588], [1.512, 6.824, 16.016], [8.03, 8.326, 7.895], [3.452, 5.576, 11.115], [1.516, 6.285, 6.477], [2.651, 1.559, 15.286], [10.31, 2.537, 14.555], [4.183, 9.732, 8.394], [8.693, 0.178, 11.301], [0.881, 2.665, 6.262], [4.234, 6.1, 6.339], [9.428, 8.626, 10.253], [2.783, 0.234, 12.966], [0.757, 9.799, 11.692], [2.136, 5.738, 10.151], [3.01, 3.944, 6.869], [10.464, 6.344, 7.018], [6.355, 4.455, 5.654], [4.367, 0.51, 7.432], [10.09, 7.556, 13.136], [0.265, 0.195, 9.281], [6.255, 6.375, 9.491], [2.219, 2.569, 7.18], [7.271, 3.165, 6.069], [0.429, 1.852, 9.338], [5.221, 7.608, 9.637], [9.401, 7.14, 6.012], [5.075, 1.674, 8.334], [7.174, 9.796, 20.972], [8.867, 9.982, 24.035], [3.027, 9.758, 20.349], [5.32, 0.63, 19.267], [5.367, 8.519, 22.642], [8.239, 1.422, 16.835], [1.867, 0.742, 22.455], [1.868, 3.267, 22.644], [7.118, 0.776, 24.411], [5.118, 9.775, 20.677], [1.258, 5.659, 13.041], [8.604, 6.299, 17.791], [7.116, 7.4, 22.932], [3.615, 6.027, 24.403], [8.799, 8.543, 19.08], [3.596, 4.987, 18.063], [1.867, 9.984, 24.037], [3.618, 8.835, 24.463], [8.865, 0.736, 22.452], [5.154, 2.647, 19.979], [7.057, 2.563, 20.752], [4.753, 0.87, 16.668], [8.334, 3.244, 18.125], [7.173, 6.858, 20.747], [8.33, 4.545, 16.464], [3.617, 0.776, 24.407], [1.867, 8.517, 22.644], [9.548, 4.697, 19.988], [5.368, 5.993, 22.45], [1.909, 7.912, 20.087], [3.617, 2.152, 22.936], [8.867, 3.262, 22.647], [5.367, 4.736, 24.032], [7.114, 3.586, 24.462], [3.616, 7.403, 22.934], [8.923, 2.89, 20.002], [7.116, 8.834, 24.458], [5.287, 9.643, 17.536], [3.491, 1.989, 20.824], [0.118, 3.583, 24.462], [2.542, 6.326, 18.996], [5.368, 9.985, 24.035], [8.869, 8.514, 22.644], [0.114, 6.024, 24.412], [8.978, 6.515, 19.909], [3.791, 7.485, 20.932], [8.87, 5.986, 22.451], [1.757, 0.841, 20.315], [1.861, 5.991, 22.453], [3.618, 3.586, 24.461], [2.171, 1.218, 18.318], [8.304, 8.241, 16.958], [0.116, 7.397, 22.937], [8.862, 0.9, 19.041], [5.308, 6.444, 20.209], [8.4, 0.59, 15.037], [0.118, 8.833, 24.463], [7.116, 6.027, 24.403], [5.405, 8.45, 19.233], [1.867, 4.735, 24.035], [7.116, 2.149, 22.937], [0.118, 7.26, 20.774], [7.31, 10.043, 17.267], [0.117, 2.148, 22.936], [5.367, 3.269, 22.641], [7.164, 2.816, 15.944], [4.544, 4.59, 20.08], [0.174, 2.129, 20.756], [5.37, 0.743, 22.455], [8.867, 4.734, 24.035], [0.115, 0.774, 24.407], [1.197, 8.653, 18.436], [1.333, 7.077, 10.794], [4.029, 2.753, 11.534], [7.685, 6.333, 12.882], [3.267, 1.962, 17.029], [0.392, 1.04, 14.087], [4.547, 3.055, 18.109], [1.53, 9.635, 15.007], [0.128, 3.864, 11.943], [9.84, 2.648, 16.121], [2.277, 5.042, 14.845], [10.037, 9.054, 16.434], [4.53, 4.306, 12.048], [9.759, 9.612, 14.326], [3.954, 4.486, 13.795], [7.158, 2.2, 13.829], [1.659, 8.495, 16.624], [6.113, 7.912, 16.614], [4.085, 5.944, 16.3], [8.903, 9.996, 20.262], [8.317, 7.958, 14.88], [0.276, 9.924, 20.655], [9.282, 5.498, 14.927], [5.552, 5.907, 18.234], [2.517, 3.797, 16.82]]}, "run_times": ["melt and quench of 2 cells with the learned potential PET-MAD, 64 runs (168 atoms): 2,389 to 7,216 s each on 4 vCPUs (AMD EPYC, Intel Xeon).", "r²SCAN relaxation, 128 runs (168 atoms): 129 to 948 s each on 16 vCPUs (AMD EPYC, Intel Xeon).", "HSE06 single point, 4 runs (168 atoms): 418 to 875 s each on 16 vCPUs (AMD EPYC, Intel Xeon)."]}